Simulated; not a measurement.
{"formula": "LaAsP4", "space_group": "P2_1/m", "property": "spin–orbit splittings at the band edges", "method": {"name": "r²SCAN with spin–orbit coupling", "program": "dft", "known_error": "In our tests on 11 semiconductors with no atom heavier than tellurium, r²SCAN's split-off energies were typically 5% under the measured ones (in Carrier and Wei, arXiv:cond-mat/0403409), while its gaps are usually too narrow, and its spin splittings have had only one test against measurement (Sakano et al., arXiv:1205.3005)."}, "notes": ["The bands, and so the gap, were made self-consistent with spin–orbit coupling, with no atom moved.", "The crystal has an inversion, which with time reversal keeps every level twofold, so no band's spins are split.", "Coordinates of k are in the reciprocal axes of the conventional cell."], "caution": "The crystal's structure or ground state is in some doubt; see the notes after the results.", "structure": {"cell": {"a": 5.132, "b": 9.862, "c": 5.597, "beta": 102.21}, "sites": [["La", "2e", 0.0085, 0.25, 0.1488], ["As", "2e", 0.7101, 0.25, 0.5921], ["P", "4f", 0.2975, 0.0265, 0.8989], ["P", "4f", 0.3803, 0.0841, 0.5507]], "relaxed_in": "r²SCAN", "starting_structure": "a calculated one, made by putting other elements into a structure from the Materials Project or the Crystallography Open Database and relaxing it with the learned potential PET-OMat"}, "values": {"r²SCAN_gap_without_the_coupling_eV": 0.27, "r²SCAN_gap_with_the_coupling_eV": 0.27, "valence_top_at": "zone-boundary point k = (0.5, 0, 0)", "conduction_bottom_at": "zone-boundary point k = (0, 0, 0.5)", "valence_spin_splitting_meV": 0, "valence_spin_splitting_coefficient_α_eV_Å": 0, "conduction_spin_splitting_meV": 0, "conduction_spin_splitting_coefficient_α_eV_Å": 0}, "ground_state": {"method": "r²SCAN", "program": "dft", "energy_above_hull_meV_per_atom": 4, "magnetic_order": "none"}, "notes_on_the_results": {"notes": ["Without the coupling, neither edge is a threefold level that lies clear of the other bands, so no split-off energy is given.", "The remaining notes are on the crystal's structure and ground state.", "In r²SCAN, a gap as narrow as this crystal's is often half the real one, or less."]}, "run_times": {"this_property": ["r²SCAN+SOC single point with band energies (12 atoms, 60 k-points, with a search for the band edges over many further k-points): 21 s on 16 vCPUs (AMD EPYC)."]}}